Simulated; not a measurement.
{"formula": "La3CoGaS7", "space_group": "P6_3", "property": "surface energy and band edges", "of": {"face": "(1 0 -1 0)", "termination": "half a plane of Co, with S at 0.80 Å, S at 0.89 Å, LaS at 1.26 Å, LaS at 2.05 Å, GaS at 2.97 Å, La at 3.31 Å, S at 3.74 Å, S at 4.27 Å, S at 4.60 Å, S at 5.13 Å, La at 5.56 Å, GaS at 5.90 Å, LaS at 6.82 Å, LaS at 7.61 Å, S at 7.98 Å, S at 8.07 Å and 2 Co at 8.85 Å beneath it as cut"}, "method": {"name": "r²SCAN on a slab, with HSE06 for the band edges that are marked so", "program": "dft", "known_error": "Magnets with a gap are untested, and on ten faces of other crystals ionisation energies were on average 0.8 eV too low in r²SCAN and 0.4 eV off in HSE06, and up to 1.7 and 1.1 too low."}, "notes": ["The slab was started in the crystal's magnetic order, and no other was tried at the face.", "The band edges are the crystal's own, and leave out the face's states in the gap.", "The moments are sizes, for each element's outermost atoms, however deep those lie. Each is within a sphere whose radius is about 0.4 of its atom's shortest bond, so a change in that bond at the face changes the value by that alone.", "The cut leaves half of one plane on each side, and a face that ends in a whole plane can have very different values.", "The cut breaks 9.7 Co–S (2.48 to 2.57 Å) and 9.7 La–S (2.90 to 3.07 Å) bonds per nm², for the two new faces together.", "The slab's atoms weren't shaken in DFT, so any distortion that orders the orbitals at the face may have been missed. In our tests with a U on six faces whose ions have a choice of orbitals, shaking lowered two surface energies, by 12 and 23%.", "The slab is bare and stoichiometric. A learned potential (PET-OMat) chose its cut and starting positions, from which r²SCAN relaxed it, with its middle held. A reconstruction may have been missed.", "The remaining notes are on the crystal's structure and ground state.", "r²SCAN can choose the wrong magnetic order, or give one to a crystal that really has none."], "caution": "The crystal's structure or ground state is in some doubt; see the notes after the results.", "structure": {"cell": {"a": 10.185, "c": 6.088}, "sites": [["La", "6c", 0.143, 0.3736, 0], ["Co", "2a", 0, 0, 0.2938], ["Ga", "2b", "1/3", "2/3", 0.4202], ["S", "2b", "1/3", "2/3", 0.7873], ["S", "6c", 0.0882, 0.2261, 0.553], ["S", "6c", 0.098, 0.5788, 0.2744]], "relaxed_in": "r²SCAN", "starting_structure": "a measured one from the Crystallography Open Database", "slab": {"atoms": 96, "thickness_A": 35.3, "surface_cell": {"a": 6.09, "b": 10.18, "gamma": 90.0}}}, "values": {"surface_energy_J_per_m2": 0.68, "ionisation_energy_eV": 5.44, "electron_affinity_eV": 4.37, "ionisation_energy_hse06_eV": 6.05, "electron_affinity_hse06_eV": 3.31, "gap_at_face_eV": 0.74, "filled_surface_states_above_valence_top_eV": 0.34, "tensile_surface_stress_averaged_over_directions_N_per_m": -0.1, "outer_atoms_move_out_from_slab_middle_A": {"Co": -0.8}, "moment_within_spheres_of_topmost_atoms_μB": {"Co": 2.17}, "their_moment_within_spheres_in_the_crystal_μB": {"Co": 2.41}}, "ground_state": {"method": "r²SCAN", "program": "dft", "energy_above_hull_meV_per_atom": 3, "magnetic_order": "antiferromagnetic", "kind_of_order_is_decided_in_this_method": false}, "notes_on_the_results": {"notes": ["Another cut of this face gives 0.79 J/m².", "The remaining notes are on the crystal's structure and ground state.", "The magnetic order is undecided, since the states that were compared may fill their orbitals differently.", "In its magnetic order, a distortion shifts atoms by up to 0.04 Å, which is averaged out in the structure that is given.", "Without a U, the gap in r²SCAN of a compound with moments on an open d shell can be several times too narrow."]}, "run_times": {"this_property": ["The learned potential PET-OMat, first guess at the structure, which DFT may not use (48 atoms): 9 s on 4 vCPUs (AMD EPYC).", "The learned potential PET-OMat, screening and relaxations of candidate slabs, 5 runs: from 1.8 min (at most 96 atoms, 1 face) to 8.2 min (at most 200 atoms, 7 faces) on 16 vCPUs (AMD EPYC), summing to 20 min.", "r²SCAN relaxation in a fixed cell, 8 runs (spin-polarised, cell with vacuum): from 1.8 min (48 atoms, 6 k-points, 6 steps) to 11 min (96 atoms, 12 k-points, 4 steps) on 16 vCPUs (Intel Xeon), summing to 60 min.", "r²SCAN relaxation in a fixed cell, 3 runs (144 atoms, spin-polarised, cell with vacuum): from 8.7 min (6 k-points, 7 steps) to 53 min (6 k-points, 18 steps) on 32 vCPUs (Intel Xeon), summing to 94 min.", "r²SCAN single point, 22 runs (spin-polarised): from 47 s (48 atoms, 16 k-points) to 23 min (144 atoms, 6 k-points, cell with vacuum) on 16 vCPUs (Intel Xeon), summing to 2.8 h.", "r²SCAN single point, 3 runs (144 atoms, spin-polarised, cell with vacuum): from 11 min (10 k-points) to 40 min (24 k-points) on 32 vCPUs (Intel Xeon), summing to 73 min.", "r²SCAN single point with band energies, 5 runs (spin-polarised): from 46 s (48 atoms, 6 k-points, bands at 1 k-point) to 40 min (144 atoms, 6 k-points, bands at 14 k-points, cell with vacuum) on 16 vCPUs (Intel Xeon), summing to 1.9 h.", "r²SCAN single point with band energies (144 atoms, 10 k-points, bands at 17 k-points, spin-polarised, cell with vacuum): 20 min on 32 vCPUs (Intel Xeon).", "HSE06 single point with band energies (48 atoms, 6 k-points, bands at 4 k-points, spin-polarised): 4.0 min on 32 vCPUs (AMD EPYC).", "HSE06 single point, 2 runs (48 atoms, 6 k-points, spin-polarised, cell with vacuum): 20 to 28 min each on 16 vCPUs (Intel Xeon).", "HSE06 single point, 3 runs (96 atoms, spin-polarised, cell with vacuum): from 10 min (2 k-points) to 17 min (3 k-points) on 32 vCPUs (Intel Xeon), summing to 42 min.", "Together these used 234 vCPU-hours.", "These runs were for 6 cuts of its faces together."]}}